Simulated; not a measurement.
{"material": "amorphous SiO₂/largely crystalline HfO₂ with an oxide layer of Th, at 3.6×10¹⁴ cations/cm²", "family": "thinner and thicker dipole layers between amorphous silica and largely crystalline hafnia", "design": {"dopant": "Th", "codopant": null, "share": 50, "cations": 4}, "added_cations_1e14_per_cm2": {"Th": 3.63}, "method": "Learned potentials made this structure. NEP89 quenched the two films, and PET-MAD relaxed them, and then, with every mass set to 25 u, melted the middle of the stack at 5000 K, held it at 3200 K for 4.5 ps, cooled it to 1400 K in 9 ps and then to 100 K, and relaxed it. r²SCAN at 500 eV (PAW, Γ point, dipole correction) then relaxed it for up to 12 steps, towards 0.12 eV/Å. Atoms tagged 0 stayed where the potentials put them, and those tagged 2 moved as one body. The undoped stacks' and crystalline oxides' values were calculated beforehand in the DFT code, with the same PAW files. A threshold shift is the vacuum step of a blank, which is the same stack with a layer of HfO₂, less this stack's. The blank's layer has as many cations as this one. What HSE06 adds to the blank is taken from a blank with eight. No cell was tested for whether bonds still join the silica to the hafnia.", "check_against_measurements": "At this dose the method failed its check. With La, Al and Y, mean shifts from the blank were 0.165 V off, where predicting no shift gives 0.166, though the three came out in the measured order. From the stack with no layer, which wasn't the check's zero, they were 0.05 V off. The measured values were interpolated or scaled from other doses, and the other elements and quantities are unchecked at this one. No measured shift was compared for Th.", "limits": "There is no silicon channel, gate metal or fixed charge, and the layer was put at the interface by hand. The potentials have no explicit long-range electrostatics. PET-MAD's energies favour large dipoles more than r²SCAN's do, so it probably exaggerates differences between layers. The slab's free faces can set its gap. The melt's height is fixed by an assumed volume for each oxide, which the added thickness mostly repeats.", "note": "This is one small glass. Its step scatters from glass to glass by 0.6 to 1.2 V, depending on the layer, so only the mean of many is a prediction. A state's shares are as the DFT code divides it among the atoms, and another division would give other shares.", "zero_of_the_shifts": "The blank only adds HfO₂ to HfO₂, which should shift nothing, yet its vacuum step lies 0.21 ± 0.05 V from that of the stack with no layer, for an unknown cause. So the zero of these shifts is unsure by about that much, and those from the blank were mostly more negative than the measured ones.", "threshold_shift_of_all_cells_V": {"mean": -0.391, "standard_error": 0.071, "cells": 128, "mean_from_the_stack_with_no_layer": -0.178}, "r2SCAN": {"vacuum_step_hafnia_less_silica_eV": -0.872, "slab_gap_eV": 3.99, "highest_filled_state_shares": {"O": 0.95, "Si": 0.0, "Hf": 0.04, "Th": 0.0}, "lowest_empty_state_shares": {"O": 0.44, "Si": 0.0, "Hf": 0.33, "Th": 0.23}, "threshold_shift_V": -0.247, "largest_force_left_eV_per_angstrom": 0.638, "dopants": {"Th": {"effective_coordination_number": 5.24, "oxygen_bond_angstrom": 2.31, "share_of_its_oxygens_on_Si": 0.24, "share_of_its_oxygens_on_Hf": 0.86}}, "Si_O_Si_bridges": 43, "oxygens_on_one_Si": 10, "O_O_bonds": 0}, "HSE06_on_that_structure": {"vacuum_step_hafnia_less_silica_eV": -0.96, "slab_gap_eV": 5.041}, "structure_from_the_learned_potentials": {"cell_angstrom": [10.5, 10.5, 28.0], "elements": "O O O O Si O O Si O O O Si O O Si O O Si O O O O O O O O O O Si O Si O Si O O Si O Si O O O O Si O Si O O Si O O Si Si Si O O Si O O O O O Si Si O Si Si O Si Si Si O O O O O O O O O O O Hf Hf O Hf Hf O O O O O O O O O O O O O Hf O Hf O Hf O O O Hf O O O O Hf O O O O O Hf O Hf O Hf Hf Hf Hf Hf Hf Hf Hf O O O Hf Hf O O Hf O O O Hf O Hf O Th O O O Th O O Th Th O O", "tags": "101111010100111100110011010010011000100010010101010101110000000101001001112111112221212111222121222222121211122211112212112111112122122222221112111111111111", "positions_angstrom": [[1.219, 2.092, 9.659], [8.316, 8.392, 5.381], [4.122, 4.699, 12.333], [1.679, 0.676, 12.433], [1.12, 2.084, 12.988], [4.936, 2.774, 14.056], [6.318, 6.711, 5.202], [3.834, 3.845, 13.69], [1.421, 1.264, 5.456], [5.67, 8.63, 9.762], [6.534, 1.057, 5.881], [5.37, 5.598, 5.894], [2.536, 8.734, 12.748], [4.3, 5.202, 9.647], [9.902, 9.977, 10.446], [0.34, 3.005, 11.895], [9.181, 1.003, 5.522], [1.27, 0.757, 8.753], [10.366, 9.28, 11.896], [7.624, 9.886, 12.378], [0.269, 9.429, 5.657], [5.67, 9.144, 5.689], [3.669, 9.797, 10.171], [3.301, 7.476, 8.996], [2.613, 5.385, 7.497], [6.442, 5.548, 11.177], [7.86, 4.992, 8.058], [8.038, 2.604, 7.239], [4.837, 5.589, 11.146], [3.978, 0.631, 5.657], [2.709, 4.539, 6.113], [8.947, 5.988, 10.144], [4.125, 8.209, 10.192], [3.137, 3.019, 6.41], [5.168, 0.045, 7.954], [8.206, 8.943, 8.281], [0.83, 9.964, 9.645], [0.126, 0.5, 6.04], [1.202, 4.577, 5.52], [2.591, 0.856, 7.826], [2.371, 2.914, 13.651], [9.595, 8.329, 7.702], [6.825, 8.054, 5.963], [4.271, 7.129, 11.428], [2.78, 1.459, 6.325], [5.936, 0.634, 10.658], [8.992, 4.563, 5.719], [8.018, 5.916, 11.514], [10.44, 6.802, 5.728], [7.213, 1.931, 12.611], [10.389, 5.257, 6.201], [1.269, 9.646, 12.829], [3.793, 6.082, 8.338], [5.621, 6.668, 14.569], [9.47, 3.534, 9.675], [6.488, 0.525, 12.245], [3.939, 5.173, 5.225], [8.042, 10.459, 7.716], [7.034, 8.044, 7.592], [0.086, 0.824, 7.652], [4.993, 6.322, 7.294], [9.786, 8.22, 6.087], [7.77, 4.099, 6.709], [8.641, 9.162, 9.839], [9.235, 4.966, 8.928], [5.184, 10.203, 9.565], [6.305, 4.276, 6.05], [5.329, 0.082, 6.331], [10.345, 2.454, 10.436], [7.97, 1.132, 6.604], [10.423, 5.112, 7.836], [0.454, 9.5, 14.248], [3.552, 7.345, 16.668], [9.187, 5.413, 17.142], [5.668, 7.141, 22.744], [6.879, 2.849, 18.243], [3.939, 2.344, 16.629], [6.15, 5.924, 17.571], [4.234, 3.622, 19.128], [3.843, 9.796, 15.72], [8.431, 1.889, 20.981], [1.711, 8.886, 22.37], [4.297, 0.138, 21.271], [0.235, 4.135, 15.22], [9.544, 3.639, 21.271], [7.049, 6.294, 15.798], [5.709, 5.384, 20.788], [1.451, 6.708, 14.358], [1.805, 6.853, 19.053], [7.12, 8.226, 16.756], [8.11, 7.135, 22.796], [2.858, 0.137, 22.794], [3.182, 5.388, 20.982], [8.528, 10.033, 14.979], [0.417, 7.139, 22.742], [9.681, 3.757, 19.039], [5.668, 3.637, 22.745], [0.46, 8.885, 20.785], [2.859, 3.637, 22.798], [1.71, 5.387, 22.37], [8.11, 0.136, 22.794], [6.963, 8.886, 22.371], [10.412, 1.695, 13.993], [1.711, 1.885, 22.37], [9.467, 7.19, 19.198], [0.459, 5.388, 20.784], [7.422, 9.8, 18.763], [10.427, 0.396, 15.728], [8.776, 7.102, 14.795], [3.181, 1.888, 20.981], [8.433, 8.886, 20.981], [8.43, 5.388, 20.98], [8.836, 8.755, 13.408], [4.525, 0.158, 18.934], [4.579, 7.583, 19.065], [1.42, 1.535, 16.21], [8.109, 3.639, 22.798], [5.709, 1.879, 20.788], [3.811, 9.184, 17.671], [0.458, 1.878, 20.786], [10.43, 6.152, 15.431], [2.043, 9.672, 18.06], [6.961, 1.885, 22.372], [0.601, 8.464, 18.528], [4.761, 1.013, 15.123], [0.207, 5.502, 18.601], [2.001, 3.382, 15.957], [8.472, 3.463, 17.399], [4.296, 3.638, 21.274], [5.109, 2.015, 18.328], [2.859, 7.137, 22.795], [5.709, 8.885, 20.788], [1.739, 4.534, 17.555], [9.547, 0.138, 21.269], [6.962, 5.387, 22.372], [3.181, 8.887, 20.981], [0.418, 3.639, 22.74], [4.296, 7.139, 21.271], [5.669, 0.138, 22.744], [0.418, 0.137, 22.742], [5.354, 0.19, 13.371], [7.764, 10.168, 16.881], [7.581, 4.253, 15.558], [9.547, 7.138, 21.269], [0.488, 7.164, 17.01], [6.986, 7.704, 18.988], [8.179, 7.318, 12.228], [9.53, 1.053, 10.668], [8.546, 4.749, 12.511], [3.506, 7.449, 14.397], [3.384, 4.747, 14.978], [6.119, 0.797, 16.524], [8.501, 3.087, 13.862], [3.808, 5.666, 18.164], [8.945, 1.744, 16.402], [9.868, 9.806, 17.374]]}, "structure_after_r2SCAN": {"cell_angstrom": [10.5, 10.5, 28.0], "elements": "O O O O Si O O Si O O O Si O O Si O O Si O O O O O O O O O O Si O Si O Si O O Si O Si O O O O Si O Si O O Si O O Si Si Si O O Si O O O O O Si Si O Si Si O Si Si Si O O O O O O O O O O O Hf Hf O Hf Hf O O O O O O O O O O O O O Hf O Hf O Hf O O O Hf O O O O Hf O O O O O Hf O Hf O Hf Hf Hf Hf Hf Hf Hf Hf O O O Hf Hf O O Hf O O O Hf O Hf O Th O O O Th O O Th Th O O", "tags": "101111010100111100110011010010011000100010010101010101110000000101001001112111112221212111222121222222121211122211112212112111112122122222221112111111111111", "positions_angstrom": [[1.201, 2.104, 9.647], [8.316, 8.392, 5.381], [3.862, 4.943, 12.31], [1.602, 0.829, 12.363], [1.035, 2.195, 12.984], [4.882, 3.197, 14.008], [6.318, 6.711, 5.202], [3.656, 4.124, 13.705], [1.421, 1.264, 5.456], [5.648, 8.731, 9.78], [6.534, 1.057, 5.881], [5.37, 5.598, 5.894], [2.369, 8.87, 12.479], [4.255, 5.237, 9.662], [9.868, 10.027, 10.428], [0.249, 3.076, 11.87], [9.181, 1.003, 5.522], [1.27, 0.757, 8.753], [10.224, 9.458, 11.958], [7.297, 10.031, 12.323], [0.269, 9.429, 5.657], [5.67, 9.144, 5.689], [3.613, 9.875, 10.099], [3.324, 7.519, 8.927], [2.613, 5.385, 7.497], [6.356, 5.579, 11.196], [7.86, 4.992, 8.058], [8.038, 2.604, 7.239], [4.758, 5.695, 11.15], [3.978, 0.631, 5.657], [2.709, 4.539, 6.113], [8.906, 6.011, 10.108], [4.086, 8.298, 10.133], [3.137, 3.019, 6.41], [5.168, 0.045, 7.954], [8.206, 8.943, 8.281], [0.807, 9.978, 9.658], [0.126, 0.5, 6.04], [1.202, 4.577, 5.52], [2.591, 0.856, 7.826], [2.29, 3.027, 13.664], [9.595, 8.329, 7.702], [6.825, 8.054, 5.963], [4.214, 7.249, 11.384], [2.78, 1.459, 6.325], [5.841, 0.852, 10.509], [8.992, 4.563, 5.719], [7.943, 6.018, 11.462], [10.44, 6.802, 5.728], [7.159, 2.131, 12.42], [10.389, 5.257, 6.201], [1.172, 9.819, 12.832], [3.793, 6.082, 8.338], [5.339, 6.833, 14.292], [9.443, 3.535, 9.642], [6.316, 0.798, 12.106], [3.939, 5.173, 5.225], [8.042, 10.459, 7.716], [7.034, 8.044, 7.592], [0.086, 0.824, 7.652], [4.993, 6.322, 7.294], [9.786, 8.22, 6.087], [7.77, 4.099, 6.709], [8.628, 9.185, 9.835], [9.235, 4.966, 8.928], [5.137, 10.288, 9.546], [6.305, 4.276, 6.05], [5.329, 0.082, 6.331], [10.321, 2.476, 10.411], [7.97, 1.132, 6.604], [10.423, 5.112, 7.836], [0.606, 9.754, 14.339], [3.018, 7.673, 16.301], [8.72, 5.661, 16.829], [5.028, 7.522, 22.393], [6.334, 3.242, 17.993], [3.439, 2.608, 16.343], [5.663, 6.279, 17.285], [3.668, 3.944, 18.773], [3.541, 10.148, 15.46], [7.791, 2.271, 20.631], [1.071, 9.268, 22.019], [3.657, 0.519, 20.92], [-0.152, 4.349, 14.948], [8.904, 4.021, 20.92], [6.732, 6.514, 15.567], [5.069, 5.766, 20.437], [1.049, 6.877, 14.001], [1.286, 7.28, 18.761], [6.814, 8.521, 16.421], [7.47, 7.517, 22.445], [2.218, 0.519, 22.444], [2.542, 5.769, 20.632], [8.517, 10.203, 14.848], [-0.223, 7.521, 22.391], [9.148, 4.112, 18.769], [5.028, 4.018, 22.395], [-0.18, 9.267, 20.434], [2.219, 4.018, 22.447], [1.07, 5.768, 22.019], [7.47, 0.518, 22.443], [6.323, 9.268, 22.02], [10.42, 1.837, 14.081], [1.071, 2.266, 22.019], [8.901, 7.545, 18.846], [-0.181, 5.769, 20.433], [6.642, 10.249, 18.361], [10.324, 0.492, 15.847], [8.423, 7.316, 14.546], [2.541, 2.27, 20.631], [7.793, 9.268, 20.63], [7.79, 5.77, 20.629], [8.572, 8.922, 13.24], [3.763, 0.495, 18.576], [4.0, 7.966, 18.681], [0.783, 2.015, 16.586], [7.469, 4.02, 22.447], [5.069, 2.261, 20.437], [3.131, 9.512, 17.27], [-0.182, 2.26, 20.435], [10.077, 6.376, 15.141], [1.238, 9.957, 17.138], [6.321, 2.267, 22.021], [0.03, 8.782, 18.272], [4.412, 1.376, 14.856], [-0.329, 5.847, 18.289], [1.528, 3.574, 15.863], [7.98, 3.695, 17.149], [3.656, 4.02, 20.923], [4.601, 2.318, 18.072], [2.219, 7.518, 22.445], [5.069, 9.266, 20.437], [1.252, 4.96, 17.258], [8.907, 0.52, 20.918], [6.322, 5.768, 22.021], [2.541, 9.269, 20.63], [-0.222, 4.021, 22.389], [3.656, 7.521, 20.92], [5.029, 0.52, 22.393], [-0.222, 0.519, 22.391], [5.074, 0.602, 13.13], [7.37, 10.542, 16.55], [7.215, 4.46, 15.311], [8.907, 7.519, 20.918], [-0.078, 7.49, 16.719], [6.388, 8.145, 18.614], [8.02, 7.512, 11.98], [9.479, 1.095, 10.607], [8.532, 4.967, 12.529], [3.181, 7.509, 14.071], [3.065, 5.047, 14.907], [5.765, 1.237, 16.208], [8.397, 3.222, 13.823], [3.354, 6.003, 17.8], [8.499, 1.994, 16.161], [9.24, 10.228, 17.454]]}, "run_times": ["melt and quench of 2 cells with the learned potential PET-MAD, 64 runs (156 atoms): 2,173 to 4,870 s each on 4 vCPUs (AMD EPYC, Intel Xeon).", "r²SCAN relaxation, 128 runs (156 atoms): 116 to 802 s each on 16 vCPUs (AMD EPYC, Intel Xeon).", "HSE06 single point, 4 runs (156 atoms): 356 to 681 s each on 16 vCPUs (AMD EPYC, Intel Xeon)."]}